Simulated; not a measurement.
{"formula": "BaMnRuO6", "space_group": "P312", "property": "magnetic ordering temperature, exchange couplings and magnons", "method": {"name": "r²SCAN linear response, with a classical Monte Carlo", "program": "The DFT code and UppASD 6.0.2"}, "notes": ["These values belong to the calculated collinear order, which may well not be the real one, and another order would have others.", "The spins are turned slightly, with all the electrons free to relax, and the energy is mapped on E = −Σ J e·e over pairs of unit vectors, so a positive J favours parallel spins.", "The response leaves out the U with which the crystal was relaxed.", "The Curie–Weiss temperature is much rougher than an ordering temperature, and can have the wrong sign where couplings compete.", "A coupling's neighbours are the number of such pairs that an atom of its first site has, on average.", "The remaining notes are on the crystal's structure and ground state.", "r²SCAN+U can choose the wrong magnetic order, or give one to a crystal that really has none."], "caution": "Some of these results are doubtful; see the notes after them.", "structure": {"cell": {"a": 5.099, "c": 5.702}, "sites": [["Ba", "1a", 0, 0, 0], ["Mn", "1d", "1/3", "2/3", 0.5], ["Ru", "1f", "2/3", "1/3", 0.5], ["O", "6l", 0.0029, 0.3945, 0.6874]], "relaxed_in": "r²SCAN+U (U = 1.7 eV on Mn)", "starting_structure": "a calculated one from the Alexandria database"}, "values": {"curie_temperature_K": 106, "mean_field_temperature_K": 265, "curie_weiss_temperature_K": -158, "model_keeps_the_order": true, "magnon_bandwidth_meV": 73, "spin_wave_stiffness_meV_Å2": 135, "exchange_stiffness_pJ_per_m": 0.42, "mean_spins_with_what_they_induce_μB": {"Mn": 2.78, "Ru": 1.78}, "chief_couplings": [{"pair": "Mn–Ru", "distance_Å": 2.94, "neighbours": 1, "spins": "opposed", "J_meV": -33.4}, {"pair": "Mn–Ru", "distance_Å": 2.94, "neighbours": 2, "spins": "opposed", "J_meV": -16.0}, {"pair": "Mn–Ru", "distance_Å": 5.89, "neighbours": 1, "spins": "opposed", "J_meV": 3.0}, {"pair": "Mn–Ru", "distance_Å": 5.89, "neighbours": 2, "spins": "opposed", "J_meV": 2.1}, {"pair": "Mn–Ru", "distance_Å": 6.42, "neighbours": 4, "spins": "opposed", "J_meV": -0.19}, {"pair": "Mn–Ru", "distance_Å": 6.42, "neighbours": 2, "spins": "opposed", "J_meV": -0.11}, {"pair": "Mn–Mn", "distance_Å": 5.1, "neighbours": 4, "spins": "parallel", "J_meV": 4.4}, {"pair": "Mn–Mn", "distance_Å": 5.1, "neighbours": 2, "spins": "parallel", "J_meV": 1.0}, {"pair": "Ru–Ru", "distance_Å": 5.1, "neighbours": 2, "spins": "parallel", "J_meV": -1.3}, {"pair": "Ru–Ru", "distance_Å": 5.1, "neighbours": 4, "spins": "parallel", "J_meV": 0.6}]}, "ground_state": {"method": "r²SCAN+U", "program": "dft", "energy_above_hull_meV_per_atom": 14, "magnetic_order": "ferrimagnetic", "kind_of_order_is_decided_in_this_method": false}, "notes_on_the_results": {"notes": ["In this calculation it is an insulator, with a gap of 0.17 eV. That is judged on a k-mesh, between whose points so narrow a gap may close. The moment on O (0.10 μB) counts as induced, and not as a spin. Induced moments are by Hirshfeld's partitioning.", "All of one atom's couplings add up to: Mn +76.7, Ru +58.9 meV. In such a sum each counts as positive where it favours this order. The model fades them out between 7 and 14 Å, and each sum is of the faded ones, though the chief couplings are given whole. Pairs that the crystal's symmetry relates have different couplings in this order, which no Heisenberg model on a rigid lattice would give. One cause may be that the order strains the cell, so that the pairs' lengths differ from those listed by up to 0.12 Å. The couplings are therefore averaged for all but the magnons, and then add up to: Mn +76.7, Ru +58.9 meV. In the model, parallel spins lie 59 meV per spin above this order, with the structure held.", "In the model this order is stable against every small turn, so no spiral, canting or other order lies lower.", "In one direction its order has next to no stiffness, since its layers or chains are hardly coupled or since couplings cancel, and a lone layer or chain of such spins never quite orders. So the Monte Carlo's figure is only an estimate: the temperature at which the order spreads across the finite sample that was simulated, or across one of its layers. Whether and where the real crystal orders would depend on its anisotropy and on quantum fluctuations, which are left out. In a ferrimagnet the Curie–Weiss temperature describes only the susceptibility far above the transition, and says little about the transition itself.", "The magnons are from linear spin-wave theory without anisotropy. Their stiffness is the geometric mean of three principal values that run from 13 to 680 meV Å².", "The response is on a k-mesh of 240 points, with a smearing of 0.05 eV. The DFT code warned that this smearing is too wide for a gap on that mesh, so the couplings may be far from those at 0 K.", "Moments on 4d and 5d elements, here Ru, often shrink when they're turned far, which this model leaves out.", "With the same couplings, quantum spins that all had one S would have mean-field and Curie–Weiss temperatures (S + 1)/S times as large as these classical ones. But the model's moments differ in size, and if the real spins do too, no such factor holds.", "For Cr, Mn, Fe and Ni, r²SCAN's couplings are usually too strong (judging by Alaei et al., arXiv:2504.15764). Classical spins order too low, which partly hides that in the temperature.", "The remaining notes are on the crystal's structure and ground state.", "The magnetic order is undecided, since the lowest states are too close to rank with confidence.", "A distortion to a lower symmetry strains the crystal by up to 1.8% and shifts atoms by up to 0.05 Å, which is averaged out in the structure that is given.", "The crystal has moments on Ru, which has no U, and in our tests on such compounds so narrow a gap in r²SCAN+U was typically a seventh of HSE06's.", "The ground state leaves out spin–orbit coupling, which is strong on Ru, and can change or remove the moments, and with them the order and any gap."]}, "run_times": {"this_property": ["r²SCAN single point (9 atoms, 108 k-points, spin-polarised, light settings): 37 s on 4 vCPUs (AMD EPYC).", "r²SCAN single point with exchange couplings (9 atoms, 240 k-points, spin-polarised): 5.6 min on 16 vCPUs (Intel Xeon).", "UppASD, classical Heisenberg Monte Carlo temperature scan with the model's ground state and spin waves (2 spins and 179 couplings per cell, supercells of some thousands of spins): 3.1 min on 2 vCPUs (AMD EPYC).", "Together these used 98 vCPU-minutes."]}}